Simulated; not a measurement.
{"formula": "CoPtO2", "space_group": "R-3m", "property": "shifts of the vibrations at Γ with pressure", "method": {"name": "harmonic modes at Γ, from force constants by perturbation theory in r²SCAN+U, in cells with 2% less and more volume, with the shape and atoms relaxed", "program": "The DFT code, with our own scripts for the modes and their slopes", "known_error": "In our only test on a metal, Sb, the slope was nearly twice the measured one, while in 14 insulators without moments, half of 62 measured slopes, all under 10 cm⁻¹ per GPa, were met within 0.4."}, "notes": ["A Grüneisen parameter is −d ln ν/d ln V, and a slope is that times the frequency over the bulk modulus, both at zero pressure and 0 K.", "In our tests, two codes' Grüneisen parameters differed by up to 0.15 for lines above 170 cm⁻¹, and mostly by up to 0.4 for those from 90 to 150, and none under 90 was compared. For a line near 90 cm⁻¹ that pressure softens fast, they were −5.9 and −4.4.", "The k-points can move a metal's low modes far: in our tests a denser mesh raised one by half in one metal, and made a large imaginary one real in another.", "The values leave out spin–orbit coupling."], "caution": "Some of these results are doubtful; see the notes after them.", "structure": {"cell": {"a": 2.825, "c": 17.808}, "sites": [["Co", "3a", 0, 0, 0], ["Pt", "3b", 0, 0, 0.5], ["O", "6c", 0, 0, 0.3879]], "relaxed_in": "r²SCAN+U (U = 2.3 eV on Co)", "starting_structure": "a calculated one from the Materials Project"}, "values": {"highest_mode_slope_cm-1_per_GPa": 3.9, "highest_mode_gruneisen_parameter": 1.34, "least_gruneisen_parameter_of_modes_from_50_cm-1": 0.5, "modes": [{"frequency_cm-1": 165, "symmetry": "Eu", "allowed_in": "infrared", "gruneisen_parameter": 0.5, "slope_cm-1_per_GPa": 0.3, "kinetic_energy_and_motion": "Co 53%, Pt 31%, O 15%"}, {"frequency_cm-1": 305, "symmetry": "A2u", "allowed_in": "infrared", "gruneisen_parameter": 1.53, "slope_cm-1_per_GPa": 1.9, "kinetic_energy_and_motion": "Co 61%, Pt 30%"}, {"frequency_cm-1": 535, "symmetry": "Eg", "allowed_in": "Raman", "gruneisen_parameter": 1.15, "slope_cm-1_per_GPa": 2.4, "kinetic_energy_and_motion": "O 100%; stretches Co–O"}, {"frequency_cm-1": 676, "symmetry": "Eu", "allowed_in": "infrared", "gruneisen_parameter": 1.31, "slope_cm-1_per_GPa": 3.5, "kinetic_energy_and_motion": "O 74%, Co 26%; stretches Co–O"}, {"frequency_cm-1": 742, "symmetry": "A1g", "allowed_in": "Raman", "gruneisen_parameter": 1.31, "slope_cm-1_per_GPa": 3.8, "kinetic_energy_and_motion": "O 100%; stretches Pt–O and Co–O"}, {"frequency_cm-1": 745, "symmetry": "A2u", "allowed_in": "infrared", "gruneisen_parameter": 1.34, "slope_cm-1_per_GPa": 3.9, "kinetic_energy_and_motion": "O 80%, Co 18%; stretches Co–O and Pt–O"}], "bulk_modulus_GPa": 254, "percent_change_of_axes_for_1_percent_of_volume": {"a": 0.41, "c": 0.18}}, "ground_state": {"method": "r²SCAN+U", "program": "dft", "energy_above_hull_meV_per_atom": 0, "magnetic_order": "none"}, "notes_on_the_results": {"notes": ["If it's really a metal, free electrons largely hide the infrared lines.", "A separate calculation of its harmonic spectrum, by frozen waves, found no imaginary mode at its own wavevectors.", "The remaining notes are on the crystal's structure and ground state.", "The crystal comes out as a metal with its U, which suits insulators: a U favours moments, and an order of charges or orbitals that would open a gap can be missed."]}, "run_times": {"this_property": ["r²SCAN+U relaxation in a fixed cell, 5 runs (4 atoms, 5,776 k-points): from 9 s (1 step) to 23 s (2 steps) on 16 vCPUs, summing to 79 s.", "r²SCAN+U DFPT Γ-point phonons with their ground state, 3 runs (4 atoms, 6,125 k-points): 13 to 16 min each on 16 vCPUs, summing to 42 min.", "Together these used 11 vCPU-hours."]}}